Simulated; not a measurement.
{"material": "amorphous LaYO₃ on 4H-SiC", "family": "amorphous insulators on GaN and silicon carbide", "design": {"channel": "4H-SiC", "host": "Y", "guest": "La", "share": 0.5, "nitrogen": 0}, "what": "one periodic stack of amorphous LaYO₃ and 4H-SiC(0001), with two interfaces", "formula": "La18Y18C120H24O66Si120", "method": "Quenched from the melt with the learned potential PET-MAD, and partly relaxed in r²SCAN with the channel's inner planes held. The barriers use this stack's line-up, HSE06 edges for the channel, and dielectric-dependent PBE0 edges for the vibrating glass. The channel is two mirrored halves, whose backs are capped with hydrogen and face each other across a gap.", "check_against_measurements": {"summary": "Barriers for holes were compared with 18 photoemission values from three groups, mostly of simple oxides on GaN. A change of insulator within one group's values was 0.63 eV off, against 1.03 eV for predicting no change, but among the metal oxides alone it was hardly better than predicting no change. Barriers for electrons failed the same check (1.6 eV off, no better than no change), and oxynitrides, the interface's own dipole and the other properties are unchecked.", "properties": {"barrier for holes": {"bar": "missed, with an error in a change of 0.63 eV, where 0.5 was allowed and predicting no change gives 1.03", "least_change_taken_as_resolved": "0.65 eV"}}, "failed": {"barrier for electrons": "an error in a change of 1.63 eV, against a bar of 0.50 and 1.60 for predicting no change"}}, "known_limit": "Against 12 measured cases on GaN and SiC, ten of this method's conduction edges were within about 0.8 eV, as often high as low. MgO's was about 3 eV too low, and that of an oxide of Al and Ti 1.5 eV too high. So a change in the barrier for electrons between insulators was no better than predicting none.", "caveats": ["By our own rule, a cell is partly crystallised if its cations' strongest Bragg peak is over half a perfect crystal's. Glassy ones have 0.15 to 0.4 of it, and some lie between.", "The hybrid's gaps of these glasses can miss those of real films by about 2 eV either way. Silica's is 9.9 eV against a measured 8.9 (Afanas'ev and Stesmans, 2000), and MgO's barriers on GaN are 2.3 eV for holes and 0.1 for electrons, against a measured 1.2 and 2.8 (Supardan and colleagues, 2019)."], "caution": "Some of these results are doubtful; see the notes after them.", "quench_ps": 13.8, "partly_crystallised": false, "strongest_bragg_peak_of_the_cations": 0.475, "barriers_ev": {"electrons": -0.121, "holes": 2.369}, "r2scan_gap_at_one_k_point_ev": 1.222, "largest_force_left_ev_angstrom": 0.112, "structure_from_learned_potential": {"lattice_angstrom": [[9.228, 5.328, 0.0], [-9.228, 5.328, 0.0], [0.0, 0.0, 45.867]], "sites_fractional": [["Si", 0.0045, 0.5023, 0.5974], ["Si", 0.1717, 0.8422, 0.5969], ["Si", 0.9934, 0.9909, 0.5965], ["Si", 0.1715, 0.3413, 0.5985], ["Si", 0.3378, 0.6726, 0.5997], ["Si", 0.3336, 0.1684, 0.597], ["Si", 0.5065, 0.5017, 0.5995], ["Si", 0.6677, 0.8329, 0.5984], ["Si", 0.5029, 0.0074, 0.5978], ["Si", 0.6742, 0.3356, 0.598], ["Si", 0.8403, 0.6656, 0.5979], ["Si", 0.8383, 0.165, 0.5973], ["C", 0.1712, 0.6709, 0.5848], ["C", 0.3377, 0.0055, 0.583], ["C", 0.1639, 0.1673, 0.5851], ["C", 0.3396, 0.5052, 0.5852], ["C", 0.5022, 0.8373, 0.585], ["C", 0.5042, 0.3349, 0.5848], ["C", 0.6711, 0.6674, 0.5849], ["C", 0.8318, 0.9974, 0.5832], ["C", 0.672, 0.1689, 0.584], ["C", 0.8376, 0.4999, 0.5836], ["C", 0.0022, 0.8322, 0.5826], ["C", 0.0038, 0.3353, 0.584], ["Si", 0.1677, 0.6674, 0.5431], ["Si", 0.3342, 0.001, 0.5423], ["Si", 0.1658, 0.1669, 0.5431], ["Si", 0.3346, 0.5013, 0.5433], ["Si", 0.5001, 0.8338, 0.5432], ["Si", 0.501, 0.3339, 0.5431], ["Si", 0.6672, 0.6667, 0.5433], ["Si", 0.8325, 0.9992, 0.5424], ["Si", 0.6674, 0.167, 0.5428], ["Si", 0.8339, 0.4998, 0.5426], ["Si", 0.0001, 0.8328, 0.5422], ["Si", 0.0007, 0.3337, 0.5427], ["C", 0.1667, 0.5, 0.529], ["C", 0.3333, 0.8333, 0.529], ["C", 0.1667, 1.0, 0.529], ["C", 0.3333, 0.3333, 0.529], ["C", 0.5, 0.6667, 0.529], ["C", 0.5, 0.1667, 0.529], ["C", 0.6667, 0.5, 0.529], ["C", 0.8333, 0.8333, 0.529], ["C", 0.6667, 1.0, 0.529], ["C", 0.8333, 0.3333, 0.529], ["C", 0.0, 0.6667, 0.529], ["C", 0.0, 0.1667, 0.529], ["Si", 0.1667, 0.5, 0.4877], ["Si", 0.3333, 0.8333, 0.4877], ["Si", 0.1667, 1.0, 0.4877], ["Si", 0.3333, 0.3333, 0.4877], ["Si", 0.5, 0.6667, 0.4877], ["Si", 0.5, 0.1667, 0.4877], ["Si", 0.6667, 0.5, 0.4877], ["Si", 0.8333, 0.8333, 0.4877], ["Si", 0.6667, 1.0, 0.4877], ["Si", 0.8333, 0.3333, 0.4877], ["Si", 0.0, 0.6667, 0.4877], ["Si", 0.0, 0.1667, 0.4877], ["C", 0.1667, 0.6667, 0.4739], ["C", 0.3333, 0.0, 0.4739], ["C", 0.1667, 0.1667, 0.4739], ["C", 0.3333, 0.5, 0.4739], ["C", 0.5, 0.8333, 0.4739], ["C", 0.5, 0.3333, 0.4739], ["C", 0.6667, 0.6667, 0.4739], ["C", 0.8333, 0.0, 0.4739], ["C", 0.6667, 0.1667, 0.4739], ["C", 0.8333, 0.5, 0.4739], ["C", 0.0, 0.8333, 0.4739], ["C", 0.0, 0.3333, 0.4739], ["Si", 0.1667, 0.6667, 0.4328], ["Si", 0.3333, 0.0, 0.4328], ["Si", 0.1667, 0.1667, 0.4328], ["Si", 0.3333, 0.5, 0.4328], ["Si", 0.5, 0.8333, 0.4328], ["Si", 0.5, 0.3333, 0.4328], ["Si", 0.6667, 0.6667, 0.4328], ["Si", 0.8333, 0.0, 0.4328], ["Si", 0.6667, 0.1667, 0.4328], ["Si", 0.8333, 0.5, 0.4328], ["Si", 0.0, 0.8333, 0.4328], ["Si", 0.0, 0.3333, 0.4328], ["C", 1.0, 0.5, 0.4192], ["C", 0.1667, 0.8333, 0.4192], ["C", 0.0, 0.0, 0.4192], ["C", 0.1667, 0.3333, 0.4192], ["C", 0.3333, 0.6667, 0.4192], ["C", 0.3333, 0.1667, 0.4192], ["C", 0.5, 0.5, 0.4192], ["C", 0.6667, 0.8333, 0.4192], ["C", 0.5, 1.0, 0.4192], ["C", 0.6667, 0.3333, 0.4192], ["C", 0.8333, 0.6667, 0.4192], ["C", 0.8333, 0.1667, 0.4192], ["Si", 1.0, 0.5, 0.3779], ["Si", 0.1667, 0.8333, 0.3779], ["Si", 0.0, 0.0, 0.3779], ["Si", 0.1667, 0.3333, 0.3779], ["Si", 0.3333, 0.6667, 0.3779], ["Si", 0.3333, 0.1667, 0.3779], ["Si", 0.5, 0.5, 0.3779], ["Si", 0.6667, 0.8333, 0.3779], ["Si", 0.5, 1.0, 0.3779], ["Si", 0.6667, 0.3333, 0.3779], ["Si", 0.8333, 0.6667, 0.3779], ["Si", 0.8333, 0.1667, 0.3779], ["C", 0.1667, 0.6667, 0.3641], ["C", 0.3333, 0.0, 0.3641], ["C", 0.1667, 0.1667, 0.3641], ["C", 0.3333, 0.5, 0.3641], ["C", 0.5, 0.8333, 0.3641], ["C", 0.5, 0.3333, 0.3641], ["C", 0.6667, 0.6667, 0.3641], ["C", 0.8333, 0.0, 0.3641], ["C", 0.6667, 0.1667, 0.3641], ["C", 0.8333, 0.5, 0.3641], ["C", 0.0, 0.8333, 0.3641], ["C", 0.0, 0.3333, 0.3641], ["H", 0.1667, 0.6667, 0.3408], ["H", 0.3333, 0.0, 0.3408], ["H", 0.1667, 0.1667, 0.3408], ["H", 0.3333, 0.5, 0.3408], ["H", 0.5, 0.8333, 0.3408], ["H", 0.5, 0.3333, 0.3408], ["H", 0.6667, 0.6667, 0.3408], ["H", 0.8333, 0.0, 0.3408], ["H", 0.6667, 0.1667, 0.3408], ["H", 0.8333, 0.5, 0.3408], ["H", 0.0, 0.8333, 0.3408], ["H", 0.0, 0.3333, 0.3408], ["Si", 0.0024, 0.5078, 0.0003], ["Si", 0.168, 0.8405, 1.0], ["Si", 0.001, 0.0043, 0.9988], ["Si", 0.1614, 0.333, 0.0001], ["Si", 0.3293, 0.665, 0.9993], ["Si", 0.3312, 0.1706, 0.9992], ["Si", 0.4992, 0.5014, 0.999], ["Si", 0.6675, 0.8336, 0.9993], ["Si", 0.4974, 0.9998, 0.9998], ["Si", 0.6648, 0.3319, 0.9986], ["Si", 0.8358, 0.671, 0.9981], ["Si", 0.8311, 0.1669, 0.0038], ["C", 0.1678, 0.6719, 0.0141], ["C", 0.3343, 0.0049, 0.0139], ["C", 0.1652, 0.1689, 0.0139], ["C", 0.3314, 0.4995, 0.0134], ["C", 0.4991, 0.833, 0.013], ["C", 0.5005, 0.3354, 0.0132], ["C", 0.6674, 0.6674, 0.013], ["C", 0.833, 0.0004, 0.014], ["C", 0.6634, 0.1666, 0.014], ["C", 0.8315, 0.5014, 0.0128], ["C", 0.9991, 0.8364, 0.0133], ["C", 0.998, 0.3373, 0.0144], ["Si", 0.167, 0.6678, 0.0548], ["Si", 0.3335, 0.0009, 0.0547], ["Si", 0.1667, 0.1668, 0.0547], ["Si", 0.3332, 0.4998, 0.0545], ["Si", 0.4996, 0.8329, 0.0544], ["Si", 0.5002, 0.3338, 0.0543], ["Si", 0.6669, 0.6666, 0.0543], ["Si", 0.8333, 0.9998, 0.0551], ["Si", 0.6661, 0.1668, 0.0552], ["Si", 0.8327, 0.5006, 0.0542], ["Si", 0.9996, 0.8337, 0.0544], ["Si", 0.9996, 0.3339, 0.0553], ["C", 0.1667, 0.5, 0.0685], ["C", 0.3333, 0.8333, 0.0685], ["C", 0.1667, 1.0, 0.0685], ["C", 0.3333, 0.3333, 0.0685], ["C", 0.5, 0.6667, 0.0685], ["C", 0.5, 0.1667, 0.0685], ["C", 0.6667, 0.5, 0.0685], ["C", 0.8333, 0.8333, 0.0685], ["C", 0.6667, 1.0, 0.0685], ["C", 0.8333, 0.3333, 0.0685], ["C", 0.0, 0.6667, 0.0685], ["C", 0.0, 0.1667, 0.0685], ["Si", 0.1667, 0.5, 0.1098], ["Si", 0.3333, 0.8333, 0.1098], ["Si", 0.1667, 1.0, 0.1098], ["Si", 0.3333, 0.3333, 0.1098], ["Si", 0.5, 0.6667, 0.1098], ["Si", 0.5, 0.1667, 0.1098], ["Si", 0.6667, 0.5, 0.1098], ["Si", 0.8333, 0.8333, 0.1098], ["Si", 0.6667, 1.0, 0.1098], ["Si", 0.8333, 0.3333, 0.1098], ["Si", 0.0, 0.6667, 0.1098], ["Si", 0.0, 0.1667, 0.1098], ["C", 0.1667, 0.6667, 0.1235], ["C", 0.3333, 0.0, 0.1235], ["C", 0.1667, 0.1667, 0.1235], ["C", 0.3333, 0.5, 0.1235], ["C", 0.5, 0.8333, 0.1235], ["C", 0.5, 0.3333, 0.1235], ["C", 0.6667, 0.6667, 0.1235], ["C", 0.8333, 0.0, 0.1235], ["C", 0.6667, 0.1667, 0.1235], ["C", 0.8333, 0.5, 0.1235], ["C", 0.0, 0.8333, 0.1235], ["C", 0.0, 0.3333, 0.1235], ["Si", 0.1667, 0.6667, 0.1647], ["Si", 0.3333, 0.0, 0.1647], ["Si", 0.1667, 0.1667, 0.1647], ["Si", 0.3333, 0.5, 0.1647], ["Si", 0.5, 0.8333, 0.1647], ["Si", 0.5, 0.3333, 0.1647], ["Si", 0.6667, 0.6667, 0.1647], ["Si", 0.8333, 0.0, 0.1647], ["Si", 0.6667, 0.1667, 0.1647], ["Si", 0.8333, 0.5, 0.1647], ["Si", 0.0, 0.8333, 0.1647], ["Si", 0.0, 0.3333, 0.1647], ["C", 1.0, 0.5, 0.1783], ["C", 0.1667, 0.8333, 0.1783], ["C", 0.0, 0.0, 0.1783], ["C", 0.1667, 0.3333, 0.1783], ["C", 0.3333, 0.6667, 0.1783], ["C", 0.3333, 0.1667, 0.1783], ["C", 0.5, 0.5, 0.1783], ["C", 0.6667, 0.8333, 0.1783], ["C", 0.5, 1.0, 0.1783], ["C", 0.6667, 0.3333, 0.1783], ["C", 0.8333, 0.6667, 0.1783], ["C", 0.8333, 0.1667, 0.1783], ["Si", 1.0, 0.5, 0.2196], ["Si", 0.1667, 0.8333, 0.2196], ["Si", 0.0, 0.0, 0.2196], ["Si", 0.1667, 0.3333, 0.2196], ["Si", 0.3333, 0.6667, 0.2196], ["Si", 0.3333, 0.1667, 0.2196], ["Si", 0.5, 0.5, 0.2196], ["Si", 0.6667, 0.8333, 0.2196], ["Si", 0.5, 1.0, 0.2196], ["Si", 0.6667, 0.3333, 0.2196], ["Si", 0.8333, 0.6667, 0.2196], ["Si", 0.8333, 0.1667, 0.2196], ["C", 0.1667, 0.6667, 0.2333], ["C", 0.3333, 0.0, 0.2333], ["C", 0.1667, 0.1667, 0.2333], ["C", 0.3333, 0.5, 0.2333], ["C", 0.5, 0.8333, 0.2333], ["C", 0.5, 0.3333, 0.2333], ["C", 0.6667, 0.6667, 0.2333], ["C", 0.8333, 0.0, 0.2333], ["C", 0.6667, 0.1667, 0.2333], ["C", 0.8333, 0.5, 0.2333], ["C", 0.0, 0.8333, 0.2333], ["C", 0.0, 0.3333, 0.2333], ["H", 0.1667, 0.6667, 0.2567], ["H", 0.3333, 0.0, 0.2567], ["H", 0.1667, 0.1667, 0.2567], ["H", 0.3333, 0.5, 0.2567], ["H", 0.5, 0.8333, 0.2567], ["H", 0.5, 0.3333, 0.2567], ["H", 0.6667, 0.6667, 0.2567], ["H", 0.8333, 0.0, 0.2567], ["H", 0.6667, 0.1667, 0.2567], ["H", 0.8333, 0.5, 0.2567], ["H", 0.0, 0.8333, 0.2567], ["H", 0.0, 0.3333, 0.2567], ["O", 0.617, 0.3124, 0.7148], ["Y", 0.2731, 0.7008, 0.7345], ["Y", 0.6711, 0.4947, 0.9343], ["O", 0.533, 0.663, 0.8009], ["La", 0.5015, 0.218, 0.6654], ["La", 0.8703, 0.557, 0.8684], ["O", 0.9946, 0.0106, 0.9639], ["La", 0.676, 0.5377, 0.8003], ["O", 0.1709, 0.853, 0.9649], ["O", 0.3477, 0.2974, 0.6897], ["O", 0.0962, 0.9796, 0.7915], ["La", 0.1227, 0.1472, 0.6606], ["O", 0.2742, 0.0624, 0.8452], ["O", 0.7413, 0.0513, 0.9189], ["O", 0.0898, 0.3419, 0.9052], ["O", 0.8502, 0.1603, 0.6328], ["O", 0.1743, 0.5347, 0.7712], ["O", 0.1357, 0.6189, 0.852], ["O", 0.8676, 0.1964, 0.7531], ["O", 0.3266, 0.1706, 0.6327], ["Y", 0.5983, 0.7174, 0.741], ["O", 0.4988, 0.5005, 0.9633], ["O", 0.6254, 0.4579, 0.8489], ["Y", 0.3152, 0.8766, 0.8646], ["O", 0.6392, 0.5416, 0.7483], ["O", 0.1809, 0.3584, 0.6347], ["O", 0.6499, 0.7993, 0.6955], ["Y", 0.0862, 0.6998, 0.9314], ["O", 0.1711, 0.2307, 0.7547], ["La", 0.4935, 0.8134, 0.9322], ["O", 0.3408, 0.8141, 0.6928], ["O", 0.4999, 0.1084, 0.8834], ["La", 0.0868, 0.6696, 0.8005], ["O", 0.0494, 0.2827, 0.8134], ["O", 0.6635, 0.3186, 0.9629], ["O", 0.0091, 0.5011, 0.6334], ["O", 0.9759, 0.9707, 0.6936], ["O", 0.3501, 0.0877, 0.7458], ["La", 0.722, 0.0781, 0.8703], ["Y", 0.8293, 0.0333, 0.7126], ["Y", 0.8183, 0.7884, 0.6637], ["O", 0.8406, 0.6737, 0.9621], ["O", 0.004, 0.2385, 0.6938], ["Y", 0.4155, 0.0942, 0.9321], ["O", 0.6706, 0.0876, 0.6914], ["O", 0.4032, 0.5988, 0.9047], ["O", 0.1386, 0.3287, 0.9652], ["O", 0.7719, 0.029, 0.8133], ["O", 0.6755, 0.8344, 0.9641], ["O", 0.0403, 0.8035, 0.8884], ["La", 0.3673, 0.5157, 0.6689], ["O", 0.3202, 0.8671, 0.8119], ["O", 0.6636, 0.8278, 0.6344], ["Y", 0.3026, 0.4019, 0.9313], ["O", 0.9693, 0.9632, 0.6317], ["Y", 0.4228, 0.3325, 0.7363], ["La", 0.8472, 0.5264, 0.7305], ["O", 0.7135, 0.6606, 0.9002], ["Y", 0.5363, 0.8804, 0.8046], ["La", 0.5741, 0.0994, 0.7396], ["O", 0.581, 0.1217, 0.7914], ["La", 0.0889, 0.9398, 0.7365], ["Y", 0.5345, 0.8884, 0.664], ["La", 0.2929, 0.4283, 0.7979], ["Y", 0.0903, 0.3616, 0.7347], ["O", 0.8696, 0.4834, 0.9149], ["La", 0.8627, 0.8955, 0.9246], ["O", 0.323, 0.6572, 0.964], ["O", 0.3092, 0.8561, 0.913], ["La", 0.0165, 0.9334, 0.8476], ["O", 0.4454, 0.3194, 0.9114], ["O", 0.8469, 0.4673, 0.7833], ["O", 0.919, 0.6958, 0.6959], ["O", 0.3279, 0.177, 0.964], ["O", 0.0992, 0.7439, 0.7509], ["O", 0.3445, 0.6825, 0.6362], ["O", 0.9018, 0.7033, 0.8261], ["Y", 0.8204, 0.2631, 0.8028], ["O", 0.3218, 0.4116, 0.8501], ["Y", 0.1045, 0.4012, 0.8598], ["Y", 0.3408, 0.0813, 0.7966], ["O", 0.0117, 0.5158, 0.9651], ["La", 0.1106, 0.7018, 0.6656], ["Y", 0.4377, 0.2664, 0.8657], ["Y", 0.959, 0.079, 0.7839], ["O", 0.1791, 0.865, 0.6318], ["O", 0.4955, 0.8488, 0.7544], ["O", 0.0619, 0.5219, 0.7077], ["O", 0.5034, 0.0243, 0.6336], ["O", 0.3669, 0.5369, 0.7262], ["O", 0.8809, 0.9859, 0.8756], ["La", 0.9086, 0.2949, 0.9387], ["O", 0.4988, 0.003, 0.9643], ["O", 0.8543, 0.6606, 0.6331], ["O", 0.86, 0.3248, 0.8503], ["O", 0.5099, 0.4991, 0.6356], ["La", 0.8715, 0.3176, 0.6657], ["O", 0.6858, 0.3343, 0.634], ["La", 0.5367, 0.6348, 0.8654], ["O", 0.5132, 0.8529, 0.8557], ["O", 0.837, 0.9036, 0.7504], ["O", 0.4378, 0.3236, 0.7893]]}, "structure_after_r2scan": {"lattice_angstrom": [[9.228, 5.328, 0.0], [-9.228, 5.328, 0.0], [0.0, 0.0, 45.867]], "sites_fractional": [["Si", 0.0022, 0.4994, 0.5972], ["Si", 0.1704, 0.8396, 0.5968], ["Si", 0.9909, 0.9881, 0.5961], ["Si", 0.1691, 0.3371, 0.5982], ["Si", 0.3352, 0.6693, 0.5994], ["Si", 0.3316, 0.1658, 0.5968], ["Si", 0.506, 0.5007, 0.5994], ["Si", 0.6661, 0.8325, 0.598], ["Si", 0.5016, 0.0053, 0.5974], ["Si", 0.6725, 0.3336, 0.5977], ["Si", 0.8402, 0.6642, 0.5972], ["Si", 0.8369, 0.1633, 0.5966], ["C", 0.1691, 0.6684, 0.5847], ["C", 0.3362, 0.0033, 0.5829], ["C", 0.1623, 0.1645, 0.5849], ["C", 0.338, 0.5026, 0.5853], ["C", 0.5, 0.8351, 0.5848], ["C", 0.5026, 0.3333, 0.5848], ["C", 0.6704, 0.6666, 0.5849], ["C", 0.8306, 0.9961, 0.5828], ["C", 0.6706, 0.1672, 0.5838], ["C", 0.8358, 0.4979, 0.5833], ["C", 0.0019, 0.8309, 0.5823], ["C", 0.0027, 0.3336, 0.5837], ["Si", 0.1672, 0.667, 0.5431], ["Si", 0.3339, 0.0006, 0.5423], ["Si", 0.1653, 0.1661, 0.543], ["Si", 0.3344, 0.5008, 0.5434], ["Si", 0.4997, 0.8335, 0.5431], ["Si", 0.5008, 0.3336, 0.5431], ["Si", 0.6672, 0.6665, 0.5432], ["Si", 0.8323, 0.9989, 0.5422], ["Si", 0.6673, 0.1667, 0.5427], ["Si", 0.8336, 0.4994, 0.5425], ["Si", 0.0002, 0.8326, 0.5421], ["Si", 0.0005, 0.3334, 0.5426], ["C", 0.1667, 0.5, 0.529], ["C", 0.3333, 0.8333, 0.529], ["C", 0.1667, 1.0, 0.529], ["C", 0.3333, 0.3333, 0.529], ["C", 0.5, 0.6667, 0.529], ["C", 0.5, 0.1667, 0.529], ["C", 0.6667, 0.5, 0.529], ["C", 0.8333, 0.8333, 0.529], ["C", 0.6667, 1.0, 0.529], ["C", 0.8333, 0.3333, 0.529], ["C", 0.0, 0.6667, 0.529], ["C", 0.0, 0.1667, 0.529], ["Si", 0.1667, 0.5, 0.4877], ["Si", 0.3333, 0.8333, 0.4877], ["Si", 0.1667, 1.0, 0.4877], ["Si", 0.3333, 0.3333, 0.4877], ["Si", 0.5, 0.6667, 0.4877], ["Si", 0.5, 0.1667, 0.4877], ["Si", 0.6667, 0.5, 0.4877], ["Si", 0.8333, 0.8333, 0.4877], ["Si", 0.6667, 1.0, 0.4877], ["Si", 0.8333, 0.3333, 0.4877], ["Si", 0.0, 0.6667, 0.4877], ["Si", 0.0, 0.1667, 0.4877], ["C", 0.1667, 0.6667, 0.4739], ["C", 0.3333, 0.0, 0.4739], ["C", 0.1667, 0.1667, 0.4739], ["C", 0.3333, 0.5, 0.4739], ["C", 0.5, 0.8333, 0.4739], ["C", 0.5, 0.3333, 0.4739], ["C", 0.6667, 0.6667, 0.4739], ["C", 0.8333, 0.0, 0.4739], ["C", 0.6667, 0.1667, 0.4739], ["C", 0.8333, 0.5, 0.4739], ["C", 0.0, 0.8333, 0.4739], ["C", 0.0, 0.3333, 0.4739], ["Si", 0.1667, 0.6667, 0.4328], ["Si", 0.3333, 0.0, 0.4328], ["Si", 0.1667, 0.1667, 0.4328], ["Si", 0.3333, 0.5, 0.4328], ["Si", 0.5, 0.8333, 0.4328], ["Si", 0.5, 0.3333, 0.4328], ["Si", 0.6667, 0.6667, 0.4328], ["Si", 0.8333, 0.0, 0.4328], ["Si", 0.6667, 0.1667, 0.4328], ["Si", 0.8333, 0.5, 0.4328], ["Si", 0.0, 0.8333, 0.4328], ["Si", 0.0, 0.3333, 0.4328], ["C", 1.0, 0.5, 0.4192], ["C", 0.1667, 0.8333, 0.4192], ["C", 0.0, 0.0, 0.4192], ["C", 0.1667, 0.3333, 0.4192], ["C", 0.3333, 0.6667, 0.4192], ["C", 0.3333, 0.1667, 0.4192], ["C", 0.5, 0.5, 0.4192], ["C", 0.6667, 0.8333, 0.4192], ["C", 0.5, 1.0, 0.4192], ["C", 0.6667, 0.3333, 0.4192], ["C", 0.8333, 0.6667, 0.4192], ["C", 0.8333, 0.1667, 0.4192], ["Si", 1.0, 0.5, 0.3779], ["Si", 0.1667, 0.8333, 0.3779], ["Si", 0.0, 0.0, 0.3779], ["Si", 0.1667, 0.3333, 0.3779], ["Si", 0.3333, 0.6667, 0.3779], ["Si", 0.3333, 0.1667, 0.3779], ["Si", 0.5, 0.5, 0.3779], ["Si", 0.6667, 0.8333, 0.3779], ["Si", 0.5, 1.0, 0.3779], ["Si", 0.6667, 0.3333, 0.3779], ["Si", 0.8333, 0.6667, 0.3779], ["Si", 0.8333, 0.1667, 0.3779], ["C", 0.1667, 0.6667, 0.3641], ["C", 0.3333, 0.0, 0.3641], ["C", 0.1667, 0.1667, 0.3641], ["C", 0.3333, 0.5, 0.3641], ["C", 0.5, 0.8333, 0.3641], ["C", 0.5, 0.3333, 0.3641], ["C", 0.6667, 0.6667, 0.3641], ["C", 0.8333, 0.0, 0.3641], ["C", 0.6667, 0.1667, 0.3641], ["C", 0.8333, 0.5, 0.3641], ["C", 0.0, 0.8333, 0.3641], ["C", 0.0, 0.3333, 0.3641], ["H", 0.1667, 0.6667, 0.3408], ["H", 0.3333, 0.0, 0.3408], ["H", 0.1667, 0.1667, 0.3408], ["H", 0.3333, 0.5, 0.3408], ["H", 0.5, 0.8333, 0.3408], ["H", 0.5, 0.3333, 0.3408], ["H", 0.6667, 0.6667, 0.3408], ["H", 0.8333, 0.0, 0.3408], ["H", 0.6667, 0.1667, 0.3408], ["H", 0.8333, 0.5, 0.3408], ["H", 0.0, 0.8333, 0.3408], ["H", 0.0, 0.3333, 0.3408], ["Si", 0.0003, 0.5059, 0.0003], ["Si", 0.1673, 0.8394, 0.9993], ["Si", 0.0007, 0.0021, 0.9981], ["Si", 0.1604, 0.3298, 0.0002], ["Si", 0.3276, 0.6621, 0.9995], ["Si", 0.3304, 0.1693, 0.9994], ["Si", 0.4972, 0.4984, 0.9989], ["Si", 0.6633, 0.8292, 0.9991], ["Si", 0.4949, 0.9963, 0.9994], ["Si", 0.666, 0.3319, 0.9992], ["Si", 0.834, 0.6679, 0.9977], ["Si", 0.8299, 0.1638, 0.0095], ["C", 0.1661, 0.6702, 0.0137], ["C", 0.3333, 0.003, 0.0135], ["C", 0.1634, 0.1661, 0.0138], ["C", 0.3296, 0.4968, 0.0133], ["C", 0.4975, 0.8311, 0.0129], ["C", 0.5001, 0.3335, 0.0132], ["C", 0.666, 0.6651, 0.0127], ["C", 0.8313, 0.9971, 0.0135], ["C", 0.6624, 0.1638, 0.0137], ["C", 0.8314, 0.5006, 0.013], ["C", 0.9981, 0.8344, 0.0126], ["C", 0.9963, 0.3347, 0.0143], ["Si", 0.1666, 0.6681, 0.0546], ["Si", 0.3329, 0.0001, 0.0545], ["Si", 0.1667, 0.1662, 0.0546], ["Si", 0.3333, 0.4991, 0.0544], ["Si", 0.4988, 0.8321, 0.0543], ["Si", 0.5001, 0.3339, 0.0543], ["Si", 0.6663, 0.6657, 0.0541], ["Si", 0.8331, 0.9984, 0.0556], ["Si", 0.6649, 0.1661, 0.0558], ["Si", 0.8327, 0.5011, 0.0543], ["Si", 0.9998, 0.8334, 0.0541], ["Si", 0.0, 0.3343, 0.056], ["C", 0.1667, 0.5, 0.0685], ["C", 0.3333, 0.8333, 0.0685], ["C", 0.1667, 1.0, 0.0685], ["C", 0.3333, 0.3333, 0.0685], ["C", 0.5, 0.6667, 0.0685], ["C", 0.5, 0.1667, 0.0685], ["C", 0.6667, 0.5, 0.0685], ["C", 0.8333, 0.8333, 0.0685], ["C", 0.6667, 1.0, 0.0685], ["C", 0.8333, 0.3333, 0.0685], ["C", 0.0, 0.6667, 0.0685], ["C", 0.0, 0.1667, 0.0685], ["Si", 0.1667, 0.5, 0.1098], ["Si", 0.3333, 0.8333, 0.1098], ["Si", 0.1667, 1.0, 0.1098], ["Si", 0.3333, 0.3333, 0.1098], ["Si", 0.5, 0.6667, 0.1098], ["Si", 0.5, 0.1667, 0.1098], ["Si", 0.6667, 0.5, 0.1098], ["Si", 0.8333, 0.8333, 0.1098], ["Si", 0.6667, 1.0, 0.1098], ["Si", 0.8333, 0.3333, 0.1098], ["Si", 0.0, 0.6667, 0.1098], ["Si", 0.0, 0.1667, 0.1098], ["C", 0.1667, 0.6667, 0.1235], ["C", 0.3333, 0.0, 0.1235], ["C", 0.1667, 0.1667, 0.1235], ["C", 0.3333, 0.5, 0.1235], ["C", 0.5, 0.8333, 0.1235], ["C", 0.5, 0.3333, 0.1235], ["C", 0.6667, 0.6667, 0.1235], ["C", 0.8333, 0.0, 0.1235], ["C", 0.6667, 0.1667, 0.1235], ["C", 0.8333, 0.5, 0.1235], ["C", 0.0, 0.8333, 0.1235], ["C", 0.0, 0.3333, 0.1235], ["Si", 0.1667, 0.6667, 0.1647], ["Si", 0.3333, 0.0, 0.1647], ["Si", 0.1667, 0.1667, 0.1647], ["Si", 0.3333, 0.5, 0.1647], ["Si", 0.5, 0.8333, 0.1647], ["Si", 0.5, 0.3333, 0.1647], ["Si", 0.6667, 0.6667, 0.1647], ["Si", 0.8333, 0.0, 0.1647], ["Si", 0.6667, 0.1667, 0.1647], ["Si", 0.8333, 0.5, 0.1647], ["Si", 0.0, 0.8333, 0.1647], ["Si", 0.0, 0.3333, 0.1647], ["C", 1.0, 0.5, 0.1783], ["C", 0.1667, 0.8333, 0.1783], ["C", 0.0, 0.0, 0.1783], ["C", 0.1667, 0.3333, 0.1783], ["C", 0.3333, 0.6667, 0.1783], ["C", 0.3333, 0.1667, 0.1783], ["C", 0.5, 0.5, 0.1783], ["C", 0.6667, 0.8333, 0.1783], ["C", 0.5, 1.0, 0.1783], ["C", 0.6667, 0.3333, 0.1783], ["C", 0.8333, 0.6667, 0.1783], ["C", 0.8333, 0.1667, 0.1783], ["Si", 1.0, 0.5, 0.2196], ["Si", 0.1667, 0.8333, 0.2196], ["Si", 0.0, 0.0, 0.2196], ["Si", 0.1667, 0.3333, 0.2196], ["Si", 0.3333, 0.6667, 0.2196], ["Si", 0.3333, 0.1667, 0.2196], ["Si", 0.5, 0.5, 0.2196], ["Si", 0.6667, 0.8333, 0.2196], ["Si", 0.5, 1.0, 0.2196], ["Si", 0.6667, 0.3333, 0.2196], ["Si", 0.8333, 0.6667, 0.2196], ["Si", 0.8333, 0.1667, 0.2196], ["C", 0.1667, 0.6667, 0.2333], ["C", 0.3333, 0.0, 0.2333], ["C", 0.1667, 0.1667, 0.2333], ["C", 0.3333, 0.5, 0.2333], ["C", 0.5, 0.8333, 0.2333], ["C", 0.5, 0.3333, 0.2333], ["C", 0.6667, 0.6667, 0.2333], ["C", 0.8333, 0.0, 0.2333], ["C", 0.6667, 0.1667, 0.2333], ["C", 0.8333, 0.5, 0.2333], ["C", 0.0, 0.8333, 0.2333], ["C", 0.0, 0.3333, 0.2333], ["H", 0.1667, 0.6667, 0.2567], ["H", 0.3333, 0.0, 0.2567], ["H", 0.1667, 0.1667, 0.2567], ["H", 0.3333, 0.5, 0.2567], ["H", 0.5, 0.8333, 0.2567], ["H", 0.5, 0.3333, 0.2567], ["H", 0.6667, 0.6667, 0.2567], ["H", 0.8333, 0.0, 0.2567], ["H", 0.6667, 0.1667, 0.2567], ["H", 0.8333, 0.5, 0.2567], ["H", 0.0, 0.8333, 0.2567], ["H", 0.0, 0.3333, 0.2567], ["O", 0.5975, 0.2914, 0.7155], ["Y", 0.2547, 0.6829, 0.7334], ["Y", 0.6587, 0.4765, 0.9347], ["O", 0.5126, 0.64, 0.8011], ["La", 0.4971, 0.2116, 0.6647], ["La", 0.8537, 0.5339, 0.8679], ["O", 0.9896, 0.0063, 0.963], ["La", 0.6554, 0.5142, 0.8001], ["O", 0.1737, 0.8551, 0.9638], ["O", 0.3372, 0.2819, 0.6895], ["O", 0.0777, 0.9613, 0.7916], ["La", 0.1144, 0.1343, 0.6606], ["O", 0.257, 0.0429, 0.8449], ["O", 0.7363, 0.0395, 0.9188], ["O", 0.0764, 0.3182, 0.9051], ["O", 0.8488, 0.1565, 0.6321], ["O", 0.1573, 0.5161, 0.7708], ["O", 0.1129, 0.5901, 0.8504], ["O", 0.8498, 0.1781, 0.7528], ["O", 0.3226, 0.1659, 0.6325], ["Y", 0.5806, 0.6985, 0.7405], ["O", 0.4948, 0.4935, 0.9631], ["O", 0.6075, 0.4312, 0.849], ["Y", 0.2908, 0.8514, 0.865], ["O", 0.621, 0.5228, 0.7481], ["O", 0.1758, 0.3482, 0.6345], ["O", 0.6299, 0.7808, 0.6948], ["Y", 0.0652, 0.685, 0.9323], ["O", 0.1503, 0.2084, 0.7539], ["La", 0.4805, 0.7992, 0.9319], ["O", 0.3249, 0.8102, 0.6933], ["O", 0.4724, 0.0771, 0.8846], ["La", 0.068, 0.6469, 0.7998], ["O", 0.0298, 0.2611, 0.8132], ["O", 0.6713, 0.3183, 0.9639], ["O", 0.0048, 0.4946, 0.6332], ["O", 0.9627, 0.9479, 0.6929], ["O", 0.3312, 0.0667, 0.7459], ["La", 0.7006, 0.0547, 0.8702], ["Y", 0.8155, 0.0145, 0.7118], ["Y", 0.8005, 0.772, 0.6621], ["O", 0.8385, 0.6651, 0.9613], ["O", 0.9905, 0.2189, 0.6938], ["Y", 0.377, 0.0585, 0.9333], ["O", 0.6593, 0.0731, 0.6913], ["O", 0.3959, 0.5812, 0.9056], ["O", 0.1315, 0.3224, 0.9654], ["O", 0.7504, 0.0069, 0.8127], ["O", 0.6687, 0.8283, 0.9638], ["O", 0.035, 0.7856, 0.8866], ["La", 0.3592, 0.5047, 0.668], ["O", 0.2994, 0.8448, 0.8117], ["O", 0.659, 0.8285, 0.634], ["Y", 0.2946, 0.3851, 0.9319], ["O", 0.9618, 0.9558, 0.6312], ["Y", 0.4061, 0.3115, 0.7361], ["La", 0.8285, 0.5059, 0.7301], ["O", 0.7048, 0.6394, 0.9001], ["Y", 0.5151, 0.8571, 0.8045], ["La", 0.5537, 0.0752, 0.7388], ["O", 0.5605, 0.0998, 0.7916], ["La", 0.0728, 0.9235, 0.7371], ["Y", 0.5178, 0.8756, 0.6633], ["La", 0.2746, 0.4084, 0.7979], ["Y", 0.0741, 0.3434, 0.7342], ["O", 0.8618, 0.4663, 0.9148], ["La", 0.8473, 0.8805, 0.9249], ["O", 0.3197, 0.6516, 0.9643], ["O", 0.2862, 0.8244, 0.9132], ["La", 0.9981, 0.9106, 0.8469], ["O", 0.4305, 0.2987, 0.9116], ["O", 0.8267, 0.4451, 0.7835], ["O", 0.8841, 0.6602, 0.6939], ["O", 0.3242, 0.1759, 0.9642], ["O", 0.0769, 0.7215, 0.7499], ["O", 0.3397, 0.6758, 0.636], ["O", 0.8806, 0.6798, 0.8258], ["Y", 0.7987, 0.2402, 0.8025], ["O", 0.304, 0.3925, 0.8499], ["Y", 0.085, 0.3755, 0.8595], ["Y", 0.3232, 0.0605, 0.7968], ["O", 0.0073, 0.5079, 0.965], ["La", 0.0909, 0.6921, 0.6651], ["Y", 0.4207, 0.2424, 0.8664], ["Y", 0.9387, 0.0595, 0.7837], ["O", 0.1777, 0.8584, 0.632], ["O", 0.4771, 0.8275, 0.7545], ["O", 0.0494, 0.5054, 0.7064], ["O", 0.5017, 0.0205, 0.6333], ["O", 0.3492, 0.521, 0.7255], ["O", 0.8522, 0.9534, 0.8745], ["La", 0.9025, 0.284, 0.9381], ["O", 0.4943, 0.9986, 0.9637], ["O", 0.8571, 0.6587, 0.6323], ["O", 0.8382, 0.2982, 0.8504], ["O", 0.5128, 0.5009, 0.6357], ["La", 0.866, 0.3066, 0.6651], ["O", 0.683, 0.3314, 0.6338], ["La", 0.5237, 0.6143, 0.8656], ["O", 0.4923, 0.8286, 0.8557], ["O", 0.8198, 0.886, 0.7498], ["O", 0.4183, 0.3027, 0.7888]]}, "definitions": "The barrier for holes is the channel's valence edge less the insulator's, and that for electrons is the insulator's conduction edge less the channel's. By our own rule, the glass's valence edge passes over one filled level for every 20 anions, which in oxides usually puts it 0.2 to 0.7 eV under the highest, and with nitrogen can put it further. Its conduction edge passes over up to as many empty levels that are spread over fewer than ten atoms.", "notes_on_the_results": {"caveats": ["Half or more of this design's stacks partly crystallised, so its mean barriers aren't those of a wholly amorphous insulator."]}, "run_times": ["r²SCAN and HSE06 on the channel's crystal (8 atoms): 8 s on 16 vCPUs (Intel Xeon).", "melt, quench and vibrations of the glass with PET-MAD, 6 runs (95 atoms): 1,310 to 1,797 s each on 4 vCPUs (AMD EPYC).", "r²SCAN relaxation of the glass in the DFT code, 6 runs (95 atoms): 314 to 618 s each on 16 vCPUs (AMD EPYC, Intel Xeon).", "levels of the glass in the DFT code, once with HSE06 and twice with dielectric-dependent PBE0, 6 runs (95 atoms): 247 to 301 s each on 16 vCPUs (AMD EPYC).", "melt and quench of the insulator on the channel with PET-MAD, 10 runs (270 atoms): 1,211 to 9,970 s each on 16 vCPUs (AMD EPYC).", "r²SCAN relaxation of the stack in the DFT code, 10 runs (366 atoms): 231 to 517 s each on 16 vCPUs (AMD EPYC, Intel Xeon)."]}